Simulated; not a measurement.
{"formula": "Rb2WCl6", "space_group": "C2/m", "property": "dielectric response", "method": {"name": "r²SCAN+U+rVV10 (U = 3 eV on W) finite displacements for the vibrations and the Born charges, by forces and Berry phases, and HSE06 perturbation theory for the electronic permittivity, at 0 K, in its magnetic order", "program": "dft", "known_error": "In our tests of this method on magnetic insulators in which HSE06 gave a value, most of them with a U, the electronic permittivity was typically 5% from the measured one (12 crystals, whose mean errors reached 10%), and the static one typically 7% (15, many measured at room temperature, whose mean errors reached 21%), but no tested crystal had a moment on a 4d or 5d metal."}, "notes": ["The indices and the reflectance, at normal incidence, hold well below the gap and above the vibrations, and the polarisability is by Clausius and Mossotti's relation. A single permittivity is a mean over directions, and the single index and the reflectance follow from the mean electronic permittivity. The principal indices are listed lowest first, and the birefringence is their spread.", "Tensors have x along a and y in the plane of a and b, and a Born tensor is that of the atom at its site's listed position, with a row for each direction of the field. An element's sites are numbered in the structure's order.", "The listed frequencies are harmonic, at Γ and transverse, with each degenerate set given once. Stability away from Γ wasn't calculated.", "The values leave out spin–orbit coupling.", "The remaining notes are on the crystal's structure and ground state.", "The magnetic orders were compared without spin–orbit coupling, which is strong on W, and can change which is lowest.", "r²SCAN+U+rVV10 can choose the wrong magnetic order, or give one to a crystal that really has none.", "With a U, an order of the d orbitals can distort a crystal far more than it really does."], "caution": "Some of these results are doubtful; see the notes after them.", "values": {"static_permittivity": 5.8, "electronic_permittivity": 3.04, "ionic_permittivity": 2.75, "refractive_index": 1.74, "principal_refractive_indices": [1.734, 1.749, 1.751], "birefringence": 0.017, "reflectance_below_the_gap": 0.074, "electronic_polarisability_Å3_per_formula_unit": 23.7, "static_permittivity_tensor": [[5.72, 0, 0], [0, 5.83, 0], [0, 0, 5.84]], "electronic_permittivity_tensor": [[3.04, 0, -0.03], [0, 3.06, 0], [-0.03, 0, 3.03]], "born_charges_e": [{"site": "Rb", "mean": 1.25, "tensor": [[1.26, 0, 0], [0, 1.26, 0], [0, 0, 1.24]]}, {"site": "W", "mean": 3.59, "tensor": [[3.44, 0, -0.12], [0, 3.65, 0], [-0.11, 0, 3.68]]}, {"site": "Cl1", "mean": -1.01, "tensor": [[-1.42, 0, -0.47], [0, -0.6, 0], [-0.5, 0, -1.0]]}, {"site": "Cl2", "mean": -1.02, "tensor": [[-0.78, 0.37, 0.26], [0.38, -1.24, -0.42], [0.28, -0.45, -1.04]]}], "infrared_active_frequencies_cm-1": [68, 68, 68, 112, 115, 134, 157, 164, 166, 304, 309, 309], "permittivity_that_each_adds": [0.61, 0.56, 0.56, 0.06, 0.03, 0.0, 0.2, 0.14, 0.11, 0.16, 0.16, 0.16], "other_optical_frequencies_cm-1": [40, 46, 48, 62, 63, 63, 166, 169, 175, 240, 258, 347], "highest_polar_longitudinal_frequency_cm-1": 335}, "structure": {"cell": {"a": 12.179, "b": 6.978, "c": 6.996, "beta": 124.64}, "sites": [["Rb", "4i", 0.2501, 0, 0.7505], ["W", "2a", 0, 0, 0], ["Cl", "4i", 0.2401, 0, 0.2405], ["Cl", "8j", 0.0001, 0.242, 0.2423]], "relaxed_in": "r²SCAN+U+rVV10 (U = 3 eV on W)", "starting_structure": "a measured one from the Crystallography Open Database"}, "measured": ["The measured highest Raman-active phonon that isn't an LO mode is 348 cm⁻¹, at room temperature, by Raman scattering, on a powder (Morgan et al., Chemistry of Materials, 2023).", "A measured frequency includes anharmonicity, which a harmonic one leaves out, and a mode that the measurement doesn't see can lie higher."], "ground_state": {"method": "r²SCAN+U+rVV10", "program": "dft", "energy_above_hull_meV_per_atom": 0, "magnetic_order": "antiferromagnetic"}, "notes_on_the_results": {"notes": ["Those differ slightly, which adds to the error of any difference between the runs, and can by itself fail a check.", "Perturbation theory here doesn't take r²SCAN with spin, so the electronic permittivity is HSE06's, on the same structure. The field's k-mesh was a little too coarse. So HSE06's response is corrected by half of the change that PBEsol+U shows from that mesh to a converged one, since HSE06's electronic permittivity changed by about that share in our tests. Uncorrected, the mean electronic permittivity is 3.03.", "Of the 2.75 that the ions add to the mean permittivity, 0.61 comes from the vibration at 68 cm⁻¹ (kinetic energy 69% Rb, 19% W and 12% Cl), 0.56 from that at 68 cm⁻¹ (69% Rb, 20% W and 12% Cl) and 0.56 from that at 68 cm⁻¹ (69% Rb, 20% W and 12% Cl). The polar vibrations' mean frequency, weighted by what each adds and taken over inverse squares, is 83 cm⁻¹.", "The lowest optical vibration's kinetic energy is 99% Cl, and the highest one's 100% Cl.", "The structure's symmetry forbids piezoelectricity.", "For comparison, the crystal was relaxed again and calculated wholly in PBEsol, with a U of 6.2 eV on W, without dispersion forces. Its volume there is 3.1% larger, and its space group is I4/mmm. Its gap on the k-mesh is then 2.23 eV. That gives a mean electronic permittivity of 3.05 and a static one of 7.56, with the lowest vibration at 15i cm⁻¹. That relaxation, and any run in PBEsol with phonons or Berry phases, count in this record's times, but not in its values.", "The remaining notes are on the crystal's structure and ground state.", "The crystal's structure is within 0.1 Å of space group Fm-3m.", "The crystal's relaxation began in space group Fm-3m with 9 atoms in the primitive cell, and didn't keep that symmetry.", "The spins lie 7.0 Å or more apart and hardly couple, so they would be paramagnetic at all but the lowest temperatures.", "The gap in r²SCAN+U+rVV10 may be too narrow, but a U on Mo or W can also open a gap in a crystal that is really a metal."]}, "run_times": {"this_property": ["r²SCAN+U+rVV10 finite-difference Γ-point phonons with their ground state (18 atoms, 36 k-points, spin-polarised): 66 min on 16 vCPUs (AMD EPYC).", "r²SCAN+U+rVV10 single point with Berry-phase polarisation, 17 runs (18 atoms, 75 k-points, spin-polarised): 12 to 78 s each on 16 vCPUs (AMD EPYC), summing to 13 min.", "HSE06 single point (18 atoms, 8 k-points, spin-polarised): 5.1 min on 16 vCPUs (AMD EPYC).", "HSE06 DFPT permittivity and Born charges with their ground state (18 atoms, 8 k-points, spin-polarised): 17 min on 32 vCPUs (AMD EPYC).", "PBEsol+U single point, 6 runs (18 atoms, spin-polarised): from 9 s (12 k-points, light settings) to 19 s (24 k-points) on 4 vCPUs (AMD EPYC), summing to 80 s.", "PBEsol+U single point (18 atoms, 90 k-points, spin-polarised): 12 s on 16 vCPUs (AMD EPYC).", "PBEsol+U search for the lowest filling of the orbitals, 3 runs (18 atoms, 8 k-points, spin-polarised, light settings): 7 s to 2.5 min each on 4 vCPUs (AMD EPYC), summing to 3.0 min.", "PBEsol+U single point with band energies, 4 runs (18 atoms, spin-polarised): from 15 s (90 k-points, bands at 27 k-points) to 23 s (72 k-points, bands at 63 k-points) on 16 vCPUs (AMD EPYC), summing to 78 s.", "PBEsol+U DFPT permittivity and Born charges with their ground state (18 atoms, 8 k-points, spin-polarised): 58 s on 16 vCPUs (AMD EPYC).", "PBEsol+U DFPT permittivity and Born charges with their ground state (18 atoms, 36 k-points, further k-points of its own for the field's response, spin-polarised): 84 s on 16 vCPUs (AMD EPYC).", "PBEsol+U relaxation, 2 runs (18 atoms, spin-polarised): 28 s (72 k-points, 2 steps) and 29 s (24 k-points, 13 steps) on 16 vCPUs (AMD EPYC).", "PBEsol+U DFPT Γ-point phonons, permittivity and Born charges with their ground state (18 atoms, 36 k-points, 144-point k-mesh for the field's response in a reduced basis, spin-polarised): 19 min on 16 vCPUs (AMD EPYC).", "Together these used 38 vCPU-hours."]}}